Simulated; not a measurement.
{"formula": "C12H9ClMnN8", "space_group": "P-1", "property": "band gap", "method": {"name": "HSE06, without phonons or spin–orbit coupling", "program": "dft", "known_error": "We have no test on such magnets, and in our tests on 44 magnetic insulators of 3d metals HSE06 missed the measured gap by 0.7 eV on average."}, "notes": ["Whether the gap is direct is judged in the zone of the magnetic cell, which is twice as large as the crystal's primitive cell and folds its bands.", "The remaining notes are on the crystal's structure and ground state.", "r²SCAN makes azides too stable beside N₂. So an azide can seem stable though the real one would release energy by giving off N₂.", "r²SCAN+rVV10 can choose the wrong magnetic order, or give one to a crystal that really has none."], "values": {"band_gap_eV": 2.2, "gap_type": "direct", "least_direct_gap_eV": 2.2}, "structure": {"cell": {"a": 7.851, "b": 9.488, "c": 9.789, "alpha": 72.31, "beta": 78.78, "gamma": 80.06}, "sites": [["Mn", "2i", 0.1526, 0.0727, 0.0482], ["C", "2i", -0.0009, 0.2542, 0.2623], ["C", "2i", 0.0793, 0.7061, 0.6119], ["C", "2i", 0.1098, 0.3526, 0.1511], ["C", "2i", 0.1299, 0.9621, 0.663], ["C", "2i", 0.1876, 0.8007, 0.5091], ["C", "2i", 0.2153, 0.9297, 0.5356], ["C", "2i", 0.286, 0.4205, 0.9248], ["C", "2i", 0.3123, 0.5607, 0.9319], ["C", "2i", 0.3688, 0.3733, 0.8036], ["C", "2i", 0.4209, 0.6487, 0.8225], ["C", "2i", 0.4802, 0.4592, 0.6951], ["C", "2i", 0.4945, 0.4035, 0.2946], ["N", "2i", 0.0245, 0.8731, 0.762], ["N", "2i", 0.045, 0.8615, 0.0969], ["N", "2i", 0.0628, 0.7501, 0.1943], ["N", "2i", 0.0801, 0.6421, 0.2877], ["N", "2i", 0.1812, 0.3216, 0.0319], ["N", "2i", 0.349, 0.0002, 0.191], ["N", "2i", 0.3459, 0.0191, 0.876], ["N", "2i", 0.5012, 0.9906, 0.1549], ["H", "2i", 0.0541, 0.6037, 0.5962], ["H", "2i", 0.1266, 0.4533, 0.1763], ["H", "2i", 0.1466, 0.0625, 0.687], ["H", "2i", 0.248, 0.7757, 0.4085], ["H", "2i", 0.2489, 0.6038, 0.022], ["H", "2i", 0.2983, 1.006, 0.457], ["H", "2i", 0.3444, 0.2676, 0.7952], ["H", "2i", 0.4382, 0.7574, 0.828], ["H", "2i", 0.454, 0.5795, 0.397], ["Cl", "2i", 0.3581, 0.2947, 0.4325]], "relaxed_in": "r²SCAN+rVV10", "starting_structure": "a measured one from the Crystallography Open Database"}, "ground_state": {"method": "r²SCAN+rVV10", "program": "dft", "energy_above_hull_meV_per_atom": 337, "band_gap_eV": 0.97, "magnetic_order": "antiferromagnetic"}, "notes_on_the_results": {"notes": ["The remaining notes are on the crystal's structure and ground state.", "Its volume ends 7% smaller than in the measured structure from which it began. The calculation leaves out thermal and zero-point expansion."]}, "run_times": {"this_property": ["HSE06 single point with band energies (124 atoms, 4 k-points, bands at 3 k-points, spin-polarised): 2.8 min on 32 vCPUs (AMD EPYC)."]}}